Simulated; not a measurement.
{"material": "La3Pt4Zn4", "space_group": "Immm (71)", "method": "Plane-wave PAW DFT in our DFT code, on a perfect, fully ordered crystal, which may really be disordered, or stable only at another pressure or temperature. The main method, r²SCAN, relaxed it at 0 K within its space group, and searched its primitive cell for a lower electronic or magnetic state. Its Fermi surface is in r²SCAN, PBEsol, LAK (the meta-GGA of Lebeda, Aschebrock and Kümmel), HSE06 and r²SCAN with spin–orbit coupling, all from that structure and any moments, with no further search. Spin–orbit coupling is left out unless it's named. The interpolated bands were cut into sheets at a row of energies, for a thermal mean at 295 K, and Chambers's formula was summed over the electrons' semiclassical orbits on them, without magnetic breakdown. Except in any section on phonons, the scattering isn't calculated. Every state is assumed to have either the same mean free path λ or the same relaxation time, whose size then cancels from the weak-field Hall coefficient. In r²SCAN, PBEsol, LAK, HSE06 and r²SCAN with spin–orbit coupling the sheets are the program's coarser ones, since the run with the usual ones failed. The Hall tensors for assumed scattering in r²SCAN, PBEsol, LAK, HSE06 and r²SCAN with spin–orbit coupling, at 295 K, and any bands' parts of them, come instead from further runs, in which our own code summed the weak-field limit of Chambers's formula over the sheets' triangles, with no orbits. Those sheets were cut at the usual accuracy, though in PBEsol, HSE06 and r²SCAN with spin–orbit coupling without the program's optional refinement.", "definitions": "The Hall tensor R is that of E = (R B) × J, and is negative for electrons. Its mean is a third of its trace. The Hall density is 1/|eR|, from that mean, and counts the carriers only for a single round pocket. ρλ is the resistivity times an equal path, and its mean is that of the mean conductivity. The Hall mobility is the size of the mean R over the mean resistivity, so in an anisotropic metal it mixes directions. It's left out where the anisotropy is extreme, or puts it above the mobility for every choice of axes. The ballistic conductance is per area of the named plane. x lies along a, y in the plane of a and b, and z at right angles to both.", "tests": "Our tests, as shares of a Hall tensor's largest component (or of 0.5e-10 m³/C, if that is more), for assumed scattering: in the main method, finer meshes and sheets moved about 4,000 metals' tensors at 0 K by a median 0.3%, about one in 100 by over 10%, and the worst by 56%. Our own sum over the triangles stands in for the orbits where the usual sheets failed, where ρλ differs over tenfold between directions, or where the tensors at 0 and 295 K lie very far apart. In PBEsol, VASP with BoltzTraP2 repeated 131 cells of up to 8 atoms within a median 2.5% for equal paths and 5% for equal times, though a tenth were over about 20% off, and the worst 73%. The finer settings moved the mean transverse magnetoresistance at 100 T nm by a median 0.3% of itself and up to 20%, where it's over 0.001%. HSE06's k-mesh is twice as coarse as the others', and neither it nor the phonons' meshes were tested.", "lab_check": "Our Hall coefficients missed their lab check, which was fixed beforehand for equal paths. In 15 nonmagnetic compounds at room temperature, two of them silicides and none an aluminide, the main method's differed from the measured ones by a median 59%, with one sign wrong, and 5 of 14 elements' signs were wrong too. For equal times the compounds' differed by 57%, with no sign wrong. With the phonons' own scattering they differed by 39%, with no sign wrong, in the 14 that gave a value. Most of the measurements are of films or were read off figures, and three doubtful ones were left out. Other studies of three of our worst misses, which we looked for only afterwards, differ from those used by up to tenfold and lie nearer to ours, so these figures may overstate our errors up to twofold.", "doubts": ["Some of these results are doubtful; see the notes after them."], "with_the_phonons'_scattering": "Its phonons weren't calculated, so its stability is unchecked too.", "Hall_coefficient_at_295_K_for_assumed_scattering_1e-10_m3_C": {"r²SCAN": {"equal_mean_free_paths": {"field along a": 2.83, "field along b": -1.55, "field along c": -1.92, "mean": -0.211}, "equal_relaxation_times": {"field along a": 5.43, "field along b": -0.502, "field along c": -0.391, "mean": 1.51}}, "PBEsol": {"equal_mean_free_paths": {"field along a": 3.08, "field along b": -1.42, "field along c": -1.73, "mean": -0.022}, "equal_relaxation_times": {"field along a": 5.8, "field along b": -0.315, "field along c": -0.059, "mean": 1.81}}, "LAK": {"equal_mean_free_paths": {"field along a": 2.58, "field along b": -2.02, "field along c": -1.92, "mean": -0.454}, "equal_relaxation_times": {"field along a": 5.82, "field along b": -0.974, "field along c": -0.396, "mean": 1.48}}, "HSE06": {"equal_mean_free_paths": {"field along a": 2.71, "field along b": -1.45, "field along c": -1.94, "mean": -0.229}, "equal_relaxation_times": {"field along a": 5.94, "field along b": -0.348, "field along c": -0.11, "mean": 1.83}}, "r²SCAN with spin–orbit coupling": {"equal_mean_free_paths": {"field along a": 2.75, "field along b": -0.367, "field along c": -3.24, "mean": -0.284}, "equal_relaxation_times": {"field along a": 7.95, "field along b": 2.13, "field along c": 0.615, "mean": 3.56}}}, "its_mean_for_equal_paths": {"sign": "It's within 0.05e-10 m³/C of zero in at least one method, so its sign is unsure.", "range_across_methods_1e-10_m3_C": 0.432, "as_percent_of_their_mean_size": 180.0, "equal_times_give_the_opposite_sign_in": ["r²SCAN", "LAK", "HSE06", "r²SCAN with spin–orbit coupling"]}, "by_band_in_r²SCAN_for_equal_paths": {"about": "The bands near the Fermi level, upwards in energy, but for those with next to no part. Two that a screw axis sticks together on a face of the zone count as one.", "bands": [{"percent_of_the_conductivity": 0.0, "part_of_the_mean_Hall_coefficient_1e-10_m3_C": 0.007}, {"percent_of_the_conductivity": 27.9, "part_of_the_mean_Hall_coefficient_1e-10_m3_C": 2.78}, {"percent_of_the_conductivity": 27.5, "part_of_the_mean_Hall_coefficient_1e-10_m3_C": 0.818}, {"percent_of_the_conductivity": 24.8, "part_of_the_mean_Hall_coefficient_1e-10_m3_C": -1.78}, {"percent_of_the_conductivity": 14.1, "part_of_the_mean_Hall_coefficient_1e-10_m3_C": -1.17}, {"percent_of_the_conductivity": 5.7, "part_of_the_mean_Hall_coefficient_1e-10_m3_C": -0.872}]}, "magnetoresistance": {"about": "The rise of the resistivity in a field, in % and to no finer than 0.001, for equal paths. It depends only on the field times the path. A mean is over fields and currents along x, y and z. These values have no lab check.", "transverse_mean": {"r²SCAN": {"100 T nm": 3.0, "1000 T nm": 62.0}, "PBEsol": {"100 T nm": 3.0, "1000 T nm": 63.0}, "LAK": {"100 T nm": 3.0, "1000 T nm": 62.0}, "HSE06": {"100 T nm": 2.9, "1000 T nm": 62.0}, "r²SCAN with spin–orbit coupling": {"100 T nm": 1.8, "1000 T nm": 52.0}}, "longitudinal_mean": {"r²SCAN": {"100 T nm": 1.6, "1000 T nm": 23.0}, "PBEsol": {"100 T nm": 1.6, "1000 T nm": 22.0}, "LAK": {"100 T nm": 1.6, "1000 T nm": 23.0}, "HSE06": {"100 T nm": 1.5, "1000 T nm": 21.0}, "r²SCAN with spin–orbit coupling": {"100 T nm": 0.76, "1000 T nm": 16.0}}, "in_r²SCAN_at_100_T_nm": {"field along x": {"current along x": 0.91, "current along y": 1.7, "current along z": 3.4}, "field along y": {"current along x": 1.8, "current along y": 1.6, "current along z": 4.6}, "field along z": {"current along x": 2.2, "current along y": 4.4, "current along z": 2.3}}}, "Fermi_surface": {"r²SCAN": {"rho_lambda_1e-16_ohm_m2": {"along a": 13.2, "along b": 18.4, "along c": 27.8, "mean": 18.0}, "mean_speed_1e5_m_s": 4.92, "ballistic_conductance_1e15_S_m2": {"(001)": 0.3, "(100)": 0.489, "(010)": 0.405, "(110)": 0.486, "(101)": 0.481, "(011)": 0.382, "(111)": 0.479}}, "PBEsol": {"rho_lambda_1e-16_ohm_m2": {"along a": 13.5, "along b": 18.4, "along c": 27.3, "mean": 18.2}, "mean_speed_1e5_m_s": 4.71, "ballistic_conductance_1e15_S_m2": {"(001)": 0.302, "(100)": 0.482, "(010)": 0.403, "(110)": 0.478, "(101)": 0.474, "(011)": 0.381, "(111)": 0.472}}, "LAK": {"rho_lambda_1e-16_ohm_m2": {"along a": 13.3, "along b": 18.8, "along c": 28.0, "mean": 18.3}, "mean_speed_1e5_m_s": 4.92, "ballistic_conductance_1e15_S_m2": {"(001)": 0.299, "(100)": 0.484, "(010)": 0.396, "(110)": 0.482, "(101)": 0.476, "(011)": 0.374, "(111)": 0.475}}, "HSE06": {"rho_lambda_1e-16_ohm_m2": {"along a": 13.6, "along b": 18.7, "along c": 26.8, "mean": 18.3}, "mean_speed_1e5_m_s": 5.72, "ballistic_conductance_1e15_S_m2": {"(001)": 0.305, "(100)": 0.478, "(010)": 0.397, "(110)": 0.475, "(101)": 0.471, "(011)": 0.377, "(111)": 0.468}}, "r²SCAN with spin–orbit coupling": {"rho_lambda_1e-16_ohm_m2": {"along a": 14.4, "along b": 23.2, "along c": 34.0, "mean": 21.1}, "mean_speed_1e5_m_s": 4.26, "ballistic_conductance_1e15_S_m2": {"(001)": 0.251, "(100)": 0.435, "(010)": 0.322, "(110)": 0.431, "(101)": 0.425, "(011)": 0.306, "(111)": 0.424}}}, "at_0_K": {"Hall_coefficient_1e-10_m3_C": {"r²SCAN": {"equal_mean_free_paths": {"field along a": 3.43, "field along b": -1.25, "field along c": -2.16, "mean": 0.009}, "equal_relaxation_times": {"field along a": 5.34, "field along b": -0.85, "field along c": -0.62, "mean": 1.29}}}, "largest_change_of_a_component_with_finer_meshes_and_sheets_in_r²SCAN": {"equal_mean_free_paths": {"1e-10_m3_C": 0.006, "percent_of_the_largest_component": 0.2}, "equal_relaxation_times": {"1e-10_m3_C": 0.013, "percent_of_the_largest_component": 0.2}}}, "copper_calculated_likewise": {"Hall_coefficient_at_295_K_1e-10_m3_C": {"with_the_phonons'_scattering": {"r²SCAN": -0.399, "PBEsol": -0.389, "RPBE": -0.477}, "equal_mean_free_paths": {"r²SCAN": -0.357, "PBEsol": -0.358, "LAK": -0.35, "HSE06": -0.375}, "equal_relaxation_times": {"r²SCAN": -0.452, "PBEsol": -0.453, "LAK": -0.444, "HSE06": -0.472}}, "transverse_magnetoresistance_at_100_T_nm_percent": {"r²SCAN": 0.027, "PBEsol": 0.027, "LAK": 0.027, "HSE06": 0.028}}, "structure_in_r²SCAN": {"conventional_cell": {"lengths_A": [4.1384, 7.5125, 14.45], "angles_deg": [90.0, 90.0, 90.0]}, "primitive_vectors_A": [[-2.0692, 3.7562, 7.225], [2.0692, -3.7562, 7.225], [2.0692, 3.7562, -7.225]], "fractional_sites": [["La", 0.0, 0.0, 0.0], ["La", 0.3728, 0.8728, 0.5], ["La", 0.6272, 0.1272, 0.5], ["Pt", 0.7031, 0.5, 0.2031], ["Pt", 0.2969, 0.5, 0.7969], ["Pt", 0.218, 0.218, 0.0], ["Pt", 0.782, 0.782, 0.0], ["Zn", 0.6337, 0.3259, 0.3077], ["Zn", 0.0182, 0.3259, 0.6923], ["Zn", 0.9818, 0.6741, 0.3077], ["Zn", 0.3663, 0.6741, 0.6923]]}, "notes_on_the_results": {"doubts": ["The mean Hall coefficient's sign depends on the scattering: r²SCAN's for equal paths is the opposite of that for equal times, and so may be wrong.", "In r²SCAN its bands' parts of the mean Hall coefficient for equal paths nearly cancel, so unequal scattering could change even its sign.", "In r²SCAN its ρλ differs 2.1-fold between directions, so a polycrystal's Hall coefficient can lie far from this mean."]}, "run_times": ["relaxation of the crystal in our DFT code, with no result as it ran out of memory: 379 s on 32 vCPUs (Intel Xeon).", "r²SCAN relaxation of the crystal, with a search for lower electronic states, in our DFT code (11 atoms): 198 s on one H100.", "r²SCAN Fermi sheets at 295 K, with their orbits in a magnetic field, in our DFT code, in which at least one calculation stopped for want of memory: 246 s on 16 vCPUs (AMD EPYC).", "r²SCAN Fermi sheets at 295 K, with their orbits in a magnetic field, in our DFT code (11 atoms): 130 s on 16 vCPUs (AMD EPYC).", "r²SCAN Fermi sheets at 0 K, with their orbits in a magnetic field, in our DFT code, 2 runs (11 atoms): 178 to 283 s each on 16 vCPUs (AMD EPYC, Intel Xeon).", "PBEsol Fermi sheets at 295 K, with their orbits in a magnetic field, in our DFT code, in which at least one calculation stopped for want of memory: 454 s on 16 vCPUs (Intel Xeon).", "PBEsol Fermi sheets at 295 K, with their orbits in a magnetic field, in our DFT code (11 atoms): 120 s on 16 vCPUs (Intel Xeon).", "LAK Fermi sheets at 295 K, with their orbits in a magnetic field, in our DFT code, in which at least one calculation stopped for want of memory: 475 s on 16 vCPUs (Intel Xeon).", "LAK Fermi sheets at 295 K, with their orbits in a magnetic field, in our DFT code (11 atoms): 333 s on 16 vCPUs (Intel Xeon).", "HSE06 Fermi sheets at 295 K, with their orbits in a magnetic field, in our DFT code, in which at least one calculation stopped for want of memory: 1,154 s on 16 vCPUs (Intel Xeon).", "HSE06 Fermi sheets at 295 K, with their orbits in a magnetic field, in our DFT code (11 atoms): 321 s on 16 vCPUs (Intel Xeon).", "r²SCAN with spin–orbit coupling Fermi sheets at 295 K, with their orbits in a magnetic field, in our DFT code, in which at least one calculation stopped for want of memory, 2 runs: 399 to 442 s each on 16 vCPUs (Intel Xeon).", "r²SCAN with spin–orbit coupling Fermi sheets at 295 K, with their orbits in a magnetic field, in our DFT code (11 atoms): 567 s on 32 vCPUs (Intel Xeon).", "r²SCAN Fermi sheets at 295 K, for the sum over their triangles, in our DFT code (11 atoms): 673 s on 16 vCPUs (AMD EPYC).", "PBEsol Fermi sheets at 295 K, for the sum over their triangles, in our DFT code (11 atoms): 176 s on 16 vCPUs (Intel Xeon).", "LAK Fermi sheets at 295 K, for the sum over their triangles, in our DFT code, 2 runs (11 atoms): 423 to 1,050 s each on 16 vCPUs (AMD EPYC, Intel Xeon).", "HSE06 Fermi sheets at 295 K, for the sum over their triangles, in our DFT code (11 atoms): 297 s on 16 vCPUs (AMD EPYC).", "r²SCAN with spin–orbit coupling Fermi sheets at 295 K, for the sum over their triangles, in our DFT code, in which at least one calculation stopped for want of memory: 330 s on 16 vCPUs (AMD EPYC).", "r²SCAN with spin–orbit coupling Fermi sheets at 295 K, for the sum over their triangles, in our DFT code (11 atoms): 293 s on 32 vCPUs (AMD EPYC)."]}